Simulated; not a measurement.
{"material": "amorphous Sc₀.₈Ti₀.₂O₁.₆ on GaN", "family": "amorphous insulators on GaN and silicon carbide", "design": {"channel": "GaN", "host": "Sc", "guest": "Ti", "share": 0.2, "nitrogen": 0}, "what": "one periodic stack of amorphous Sc₀.₈Ti₀.₂O₁.₆ and GaN(0001), with two interfaces", "formula": "Ga120Sc36Ti9H18N120O81", "method": "Quenched from the melt with the learned potential PET-MAD, and partly relaxed in r²SCAN with the channel's inner planes held. The barriers use this stack's line-up, HSE06 edges for the channel, and dielectric-dependent PBE0 edges for the vibrating glass. The channel is two mirrored halves, whose backs are capped with hydrogen and face each other across a gap.", "check_against_measurements": {"summary": "Barriers for holes were compared with 18 photoemission values from three groups, mostly of simple oxides on GaN. A change of insulator within one group's values was 0.63 eV off, against 1.03 eV for predicting no change, but among the metal oxides alone it was hardly better than predicting no change. Barriers for electrons failed the same check (1.6 eV off, no better than no change), and oxynitrides, the interface's own dipole and the other properties are unchecked.", "properties": {"barrier for holes": {"bar": "missed, with an error in a change of 0.63 eV, where 0.5 was allowed and predicting no change gives 1.03", "least_change_taken_as_resolved": "0.65 eV"}}, "failed": {"barrier for electrons": "an error in a change of 1.63 eV, against a bar of 0.50 and 1.60 for predicting no change"}}, "known_limit": "Against 12 measured cases on GaN and SiC, ten of this method's conduction edges were within about 0.8 eV, as often high as low. MgO's was about 3 eV too low, and that of an oxide of Al and Ti 1.5 eV too high. So a change in the barrier for electrons between insulators was no better than predicting none.", "caveats": ["By our own rule, a cell is partly crystallised if its cations' strongest Bragg peak is over half a perfect crystal's. Glassy ones have 0.15 to 0.4 of it, and some lie between.", "The hybrid's gaps of these glasses can miss those of real films by about 2 eV either way. Silica's is 9.9 eV against a measured 8.9 (Afanas'ev and Stesmans, 2000), and MgO's barriers on GaN are 2.3 eV for holes and 0.1 for electrons, against a measured 1.2 and 2.8 (Supardan and colleagues, 2019)."], "quench_ps": 13.8, "partly_crystallised": false, "strongest_bragg_peak_of_the_cations": 0.22, "barriers_ev": {"electrons": 1.31, "holes": 1.075}, "r2scan_gap_at_one_k_point_ev": 2.346, "largest_force_left_ev_angstrom": 0.088, "structure_from_learned_potential": {"lattice_angstrom": [[9.567, 5.524, 0.0], [-9.567, 5.524, 0.0], [0.0, 0.0, 46.437]], "sites_fractional": [["Ga", 0.9973, 0.5017, 0.6021], ["Ga", 0.1602, 0.8314, 0.6046], ["Ga", 0.9955, 0.9974, 0.6058], ["Ga", 0.1639, 0.3332, 0.6047], ["Ga", 0.3309, 0.6677, 0.6047], ["Ga", 0.3305, 0.1641, 0.6028], ["Ga", 0.4981, 0.4989, 0.6027], ["Ga", 0.664, 0.8338, 0.6036], ["Ga", 0.4948, 0.9974, 0.6042], ["Ga", 0.6673, 0.3348, 0.6041], ["Ga", 0.8346, 0.667, 0.6039], ["Ga", 0.8293, 0.1654, 0.6056], ["N", 0.1661, 0.6692, 0.5899], ["N", 0.3288, 0.9968, 0.5901], ["N", 0.1616, 0.1653, 0.5912], ["N", 0.3305, 0.4999, 0.5904], ["N", 0.4974, 0.8326, 0.5904], ["N", 0.4988, 0.3318, 0.59], ["N", 0.6662, 0.6669, 0.5906], ["N", 0.8316, 0.0003, 0.5907], ["N", 0.6629, 0.1643, 0.5907], ["N", 0.831, 0.5011, 0.5892], ["N", 0.997, 0.8342, 0.59], ["N", 0.9968, 0.3312, 0.591], ["Ga", 0.1672, 0.6677, 0.5482], ["Ga", 0.3327, 0.999, 0.5482], ["Ga", 0.1654, 0.1662, 0.5486], ["Ga", 0.3326, 0.5, 0.5483], ["Ga", 0.4995, 0.8333, 0.5484], ["Ga", 0.5004, 0.3331, 0.5481], ["Ga", 0.6672, 0.667, 0.5483], ["Ga", 0.8336, 0.0003, 0.5487], ["Ga", 0.6665, 0.1662, 0.5487], ["Ga", 0.8327, 0.5002, 0.5478], ["Ga", 0.9998, 0.8338, 0.5483], ["Ga", 0.9994, 0.3325, 0.5486], ["N", 0.0, 0.5, 0.5345], ["N", 0.1667, 0.8333, 0.5345], ["N", 0.0, 0.0, 0.5345], ["N", 0.1667, 0.3333, 0.5345], ["N", 0.3333, 0.6667, 0.5345], ["N", 0.3333, 0.1667, 0.5345], ["N", 0.5, 0.5, 0.5345], ["N", 0.6667, 0.8333, 0.5345], ["N", 0.5, 0.0, 0.5345], ["N", 0.6667, 0.3333, 0.5345], ["N", 0.8333, 0.6667, 0.5345], ["N", 0.8333, 0.1667, 0.5345], ["Ga", 0.0, 0.5, 0.4923], ["Ga", 0.1667, 0.8333, 0.4923], ["Ga", 0.0, 0.0, 0.4923], ["Ga", 0.1667, 0.3333, 0.4923], ["Ga", 0.3333, 0.6667, 0.4923], ["Ga", 0.3333, 0.1667, 0.4923], ["Ga", 0.5, 0.5, 0.4923], ["Ga", 0.6667, 0.8333, 0.4923], ["Ga", 0.5, 0.0, 0.4923], ["Ga", 0.6667, 0.3333, 0.4923], ["Ga", 0.8333, 0.6667, 0.4923], ["Ga", 0.8333, 0.1667, 0.4923], ["N", 0.1667, 0.6667, 0.4786], ["N", 0.3333, 1.0, 0.4786], ["N", 0.1667, 0.1667, 0.4786], ["N", 0.3333, 0.5, 0.4786], ["N", 0.5, 0.8333, 0.4786], ["N", 0.5, 0.3333, 0.4786], ["N", 0.6667, 0.6667, 0.4786], ["N", 0.8333, 1.0, 0.4786], ["N", 0.6667, 0.1667, 0.4786], ["N", 0.8333, 0.5, 0.4786], ["N", 0.0, 0.8333, 0.4786], ["N", 1.0, 0.3333, 0.4786], ["Ga", 0.1667, 0.6667, 0.4364], ["Ga", 0.3333, 1.0, 0.4364], ["Ga", 0.1667, 0.1667, 0.4364], ["Ga", 0.3333, 0.5, 0.4364], ["Ga", 0.5, 0.8333, 0.4364], ["Ga", 0.5, 0.3333, 0.4364], ["Ga", 0.6667, 0.6667, 0.4364], ["Ga", 0.8333, 1.0, 0.4364], ["Ga", 0.6667, 0.1667, 0.4364], ["Ga", 0.8333, 0.5, 0.4364], ["Ga", 0.0, 0.8333, 0.4364], ["Ga", 1.0, 0.3333, 0.4364], ["N", 0.0, 0.5, 0.4226], ["N", 0.1667, 0.8333, 0.4226], ["N", 0.0, 0.0, 0.4226], ["N", 0.1667, 0.3333, 0.4226], ["N", 0.3333, 0.6667, 0.4226], ["N", 0.3333, 0.1667, 0.4226], ["N", 0.5, 0.5, 0.4226], ["N", 0.6667, 0.8333, 0.4226], ["N", 0.5, 0.0, 0.4226], ["N", 0.6667, 0.3333, 0.4226], ["N", 0.8333, 0.6667, 0.4226], ["N", 0.8333, 0.1667, 0.4226], ["Ga", 0.0, 0.5, 0.3805], ["Ga", 0.1667, 0.8333, 0.3805], ["Ga", 0.0, 0.0, 0.3805], ["Ga", 0.1667, 0.3333, 0.3805], ["Ga", 0.3333, 0.6667, 0.3805], ["Ga", 0.3333, 0.1667, 0.3805], ["Ga", 0.5, 0.5, 0.3805], ["Ga", 0.6667, 0.8333, 0.3805], ["Ga", 0.5, 0.0, 0.3805], ["Ga", 0.6667, 0.3333, 0.3805], ["Ga", 0.8333, 0.6667, 0.3805], ["Ga", 0.8333, 0.1667, 0.3805], ["N", 0.1667, 0.6667, 0.3667], ["N", 0.3333, 1.0, 0.3667], ["N", 0.1667, 0.1667, 0.3667], ["N", 0.3333, 0.5, 0.3667], ["N", 0.5, 0.8333, 0.3667], ["N", 0.5, 0.3333, 0.3667], ["N", 0.6667, 0.6667, 0.3667], ["N", 0.8333, 1.0, 0.3667], ["N", 0.6667, 0.1667, 0.3667], ["N", 0.8333, 0.5, 0.3667], ["N", 0.0, 0.8333, 0.3667], ["N", 1.0, 0.3333, 0.3667], ["H", 0.3333, 1.0, 0.3447], ["H", 0.1667, 0.1667, 0.3447], ["H", 0.3333, 0.5, 0.3447], ["H", 0.5, 0.8333, 0.3447], ["H", 0.6667, 0.6667, 0.3447], ["H", 0.6667, 0.1667, 0.3447], ["H", 0.8333, 0.5, 0.3447], ["H", 0.0, 0.8333, 0.3447], ["H", 1.0, 0.3333, 0.3447], ["Ga", 0.0053, 0.5013, 0.0003], ["Ga", 0.1684, 0.8339, 0.9993], ["Ga", 0.0067, 0.0029, 0.9992], ["Ga", 0.1734, 0.3324, 0.9985], ["Ga", 0.3372, 0.6685, 0.0006], ["Ga", 0.339, 0.1714, 0.9997], ["Ga", 0.5063, 0.502, 0.0009], ["Ga", 0.6721, 0.8356, 0.0016], ["Ga", 0.5043, 0.9999, 0.0004], ["Ga", 0.6731, 0.3341, 0.0015], ["Ga", 0.8394, 0.6671, 0.0017], ["Ga", 0.8386, 0.165, 0.9995], ["N", 0.1698, 0.668, 0.0142], ["N", 0.3363, 0.0016, 0.013], ["N", 0.1731, 0.1695, 0.014], ["N", 0.3377, 0.5007, 0.0132], ["N", 0.5044, 0.8337, 0.0141], ["N", 0.5072, 0.3371, 0.0145], ["N", 0.672, 0.6687, 0.0143], ["N", 0.8386, 0.001, 0.0139], ["N", 0.672, 0.1649, 0.0142], ["N", 0.8392, 0.501, 0.0145], ["N", 0.004, 0.8356, 0.0138], ["N", 0.0056, 0.3328, 0.0128], ["Ga", 0.1669, 0.6671, 0.0559], ["Ga", 0.3335, 0.0002, 0.0554], ["Ga", 0.1676, 0.1673, 0.0557], ["Ga", 0.3334, 0.4997, 0.0556], ["Ga", 0.5004, 0.8333, 0.0561], ["Ga", 0.5006, 0.3335, 0.0562], ["Ga", 0.6671, 0.6667, 0.0563], ["Ga", 0.8346, 0.0007, 0.0559], ["Ga", 0.6674, 0.166, 0.056], ["Ga", 0.8343, 0.5002, 0.0563], ["Ga", 0.0011, 0.8342, 0.0558], ["Ga", 0.001, 0.333, 0.0553], ["N", 0.0, 0.5, 0.0697], ["N", 0.1667, 0.8333, 0.0697], ["N", 0.0, 0.0, 0.0697], ["N", 0.1667, 0.3333, 0.0697], ["N", 0.3333, 0.6667, 0.0697], ["N", 0.3333, 0.1667, 0.0697], ["N", 0.5, 0.5, 0.0697], ["N", 0.6667, 0.8333, 0.0697], ["N", 0.5, 0.0, 0.0697], ["N", 0.6667, 0.3333, 0.0697], ["N", 0.8333, 0.6667, 0.0697], ["N", 0.8333, 0.1667, 0.0697], ["Ga", 0.0, 0.5, 0.1119], ["Ga", 0.1667, 0.8333, 0.1119], ["Ga", 0.0, 0.0, 0.1119], ["Ga", 0.1667, 0.3333, 0.1119], ["Ga", 0.3333, 0.6667, 0.1119], ["Ga", 0.3333, 0.1667, 0.1119], ["Ga", 0.5, 0.5, 0.1119], ["Ga", 0.6667, 0.8333, 0.1119], ["Ga", 0.5, 0.0, 0.1119], ["Ga", 0.6667, 0.3333, 0.1119], ["Ga", 0.8333, 0.6667, 0.1119], ["Ga", 0.8333, 0.1667, 0.1119], ["N", 0.1667, 0.6667, 0.1256], ["N", 0.3333, 1.0, 0.1256], ["N", 0.1667, 0.1667, 0.1256], ["N", 0.3333, 0.5, 0.1256], ["N", 0.5, 0.8333, 0.1256], ["N", 0.5, 0.3333, 0.1256], ["N", 0.6667, 0.6667, 0.1256], ["N", 0.8333, 1.0, 0.1256], ["N", 0.6667, 0.1667, 0.1256], ["N", 0.8333, 0.5, 0.1256], ["N", 0.0, 0.8333, 0.1256], ["N", 1.0, 0.3333, 0.1256], ["Ga", 0.1667, 0.6667, 0.1678], ["Ga", 0.3333, 1.0, 0.1678], ["Ga", 0.1667, 0.1667, 0.1678], ["Ga", 0.3333, 0.5, 0.1678], ["Ga", 0.5, 0.8333, 0.1678], ["Ga", 0.5, 0.3333, 0.1678], ["Ga", 0.6667, 0.6667, 0.1678], ["Ga", 0.8333, 1.0, 0.1678], ["Ga", 0.6667, 0.1667, 0.1678], ["Ga", 0.8333, 0.5, 0.1678], ["Ga", 0.0, 0.8333, 0.1678], ["Ga", 1.0, 0.3333, 0.1678], ["N", 0.0, 0.5, 0.1816], ["N", 0.1667, 0.8333, 0.1816], ["N", 0.0, 0.0, 0.1816], ["N", 0.1667, 0.3333, 0.1816], ["N", 0.3333, 0.6667, 0.1816], ["N", 0.3333, 0.1667, 0.1816], ["N", 0.5, 0.5, 0.1816], ["N", 0.6667, 0.8333, 0.1816], ["N", 0.5, 0.0, 0.1816], ["N", 0.6667, 0.3333, 0.1816], ["N", 0.8333, 0.6667, 0.1816], ["N", 0.8333, 0.1667, 0.1816], ["Ga", 0.0, 0.5, 0.2237], ["Ga", 0.1667, 0.8333, 0.2237], ["Ga", 0.0, 0.0, 0.2237], ["Ga", 0.1667, 0.3333, 0.2237], ["Ga", 0.3333, 0.6667, 0.2237], ["Ga", 0.3333, 0.1667, 0.2237], ["Ga", 0.5, 0.5, 0.2237], ["Ga", 0.6667, 0.8333, 0.2237], ["Ga", 0.5, 0.0, 0.2237], ["Ga", 0.6667, 0.3333, 0.2237], ["Ga", 0.8333, 0.6667, 0.2237], ["Ga", 0.8333, 0.1667, 0.2237], ["N", 0.1667, 0.6667, 0.2375], ["N", 0.3333, 1.0, 0.2375], ["N", 0.1667, 0.1667, 0.2375], ["N", 0.3333, 0.5, 0.2375], ["N", 0.5, 0.8333, 0.2375], ["N", 0.5, 0.3333, 0.2375], ["N", 0.6667, 0.6667, 0.2375], ["N", 0.8333, 1.0, 0.2375], ["N", 0.6667, 0.1667, 0.2375], ["N", 0.8333, 0.5, 0.2375], ["N", 0.0, 0.8333, 0.2375], ["N", 1.0, 0.3333, 0.2375], ["H", 0.3333, 1.0, 0.2595], ["H", 0.1667, 0.1667, 0.2595], ["H", 0.3333, 0.5, 0.2595], ["H", 0.5, 0.8333, 0.2595], ["H", 0.6667, 0.6667, 0.2595], ["H", 0.6667, 0.1667, 0.2595], ["H", 0.8333, 0.5, 0.2595], ["H", 0.0, 0.8333, 0.2595], ["H", 1.0, 0.3333, 0.2595], ["O", 0.341, 0.9402, 0.855], ["Ti", 0.9913, 0.8404, 0.6695], ["O", 0.3479, 0.5144, 0.9111], ["O", 0.661, 0.0361, 0.8526], ["Sc", 0.7958, 0.9797, 0.6684], ["Sc", 0.4608, 0.0301, 0.7255], ["Ti", 0.9952, 0.4482, 0.8838], ["O", 0.868, 0.4775, 0.9078], ["Sc", 0.4936, 0.0799, 0.8223], ["O", 0.1658, 0.7759, 0.7523], ["O", 0.181, 0.3502, 0.6456], ["Sc", 0.6634, 0.3536, 0.7789], ["O", 0.6686, 0.1496, 0.9138], ["Ti", 0.3032, 0.092, 0.8848], ["O", 0.8413, 0.6686, 0.6445], ["O", 0.121, 0.9718, 0.8697], ["Sc", 0.4612, 0.8188, 0.6732], ["Sc", 0.1288, 0.9393, 0.7357], ["Sc", 0.8146, 0.6444, 0.7254], ["Sc", 0.1445, 0.5233, 0.8181], ["O", 0.395, 0.3884, 0.7024], ["O", 0.6874, 0.5043, 0.8571], ["O", 0.6889, 0.314, 0.9627], ["O", 0.1371, 0.5362, 0.8596], ["O", 0.7408, 0.3211, 0.6973], ["O", 0.2331, 0.1859, 0.907], ["O", 0.6439, 0.2111, 0.7474], ["O", 0.3273, 0.6736, 0.9611], ["Sc", 0.3474, 0.8091, 0.7821], ["Sc", 0.1709, 0.8918, 0.8294], ["O", 0.5396, 0.6938, 0.6917], ["O", 0.816, 0.0119, 0.8039], ["O", 0.4643, 0.6172, 0.7487], ["O", 0.0263, 0.0307, 0.9609], ["O", 0.1365, 0.9742, 0.6931], ["O", 0.2706, 0.5939, 0.7011], ["O", 0.3193, 0.9668, 0.7988], ["Sc", 0.8338, 0.1915, 0.8292], ["O", 0.0044, 0.514, 0.6412], ["O", 0.5048, 0.8518, 0.9108], ["O", 0.4994, 0.9157, 0.7518], ["O", 0.9996, 0.4543, 0.6947], ["Ti", 0.2927, 0.1615, 0.7827], ["O", 0.9668, 0.7935, 0.8118], ["Sc", 0.3396, 0.3287, 0.6612], ["O", 0.5301, 0.3294, 0.9134], ["Sc", 0.5169, 0.1746, 0.9403], ["Sc", 0.6816, 0.0576, 0.7713], ["Sc", 0.5166, 0.0051, 0.8813], ["O", 0.1616, 0.6575, 0.9152], ["O", 0.6347, 0.4669, 0.7482], ["O", 0.4932, 0.1827, 0.8652], ["O", 0.9658, 0.973, 0.6457], ["O", 0.6533, 0.8253, 0.644], ["Sc", 0.8539, 0.4931, 0.6697], ["O", 0.6436, 0.686, 0.9084], ["O", 0.8116, 0.8319, 0.8541], ["O", 0.089, 0.0799, 0.7598], ["Ti", 0.4837, 0.6817, 0.8954], ["Sc", 0.8425, 0.3243, 0.9385], ["O", 0.6932, 0.5281, 0.692], ["O", 0.8781, 0.0103, 0.9074], ["O", 0.3277, 0.6191, 0.7989], ["O", 0.4994, 0.492, 0.6427], ["Sc", 0.997, 0.6692, 0.9336], ["O", 0.1582, 0.0633, 0.8115], ["O", 0.8322, 0.6587, 0.9612], ["Sc", 0.4463, 0.5416, 0.7865], ["Ti", 0.4087, 0.5598, 0.7135], ["Sc", 0.1139, 0.6154, 0.7231], ["Sc", 0.672, 0.3631, 0.881], ["O", 0.1922, 0.3402, 0.9578], ["O", 0.5311, 0.527, 0.9603], ["O", 0.81, 0.1437, 0.6453], ["O", 0.2916, 0.3297, 0.7796], ["O", 0.8457, 0.1552, 0.9583], ["O", 0.9794, 0.6896, 0.6974], ["Ti", 0.9289, 0.8982, 0.8848], ["Sc", 0.9624, 0.9562, 0.7914], ["O", 0.6239, 0.6754, 0.8083], ["O", 0.4761, 0.9905, 0.6444], ["O", 0.9329, 0.7953, 0.7575], ["O", 0.9293, 0.7726, 0.9079], ["O", 0.1397, 0.8497, 0.644], ["Ti", 0.9793, 0.6701, 0.7805], ["Sc", 0.8722, 0.3329, 0.7297], ["O", 0.6427, 0.9995, 0.6898], ["O", 0.1237, 0.688, 0.8058], ["O", 0.4937, 0.7189, 0.8591], ["O", 0.4742, 0.2447, 0.7987], ["Sc", 0.6623, 0.6538, 0.6645], ["O", 0.4726, 0.1573, 0.6912], ["Sc", 0.6493, 0.1647, 0.6664], ["O", 0.0023, 0.4935, 0.9602], ["Sc", 0.1505, 0.5022, 0.6634], ["O", 0.3776, 0.2112, 0.9613], ["O", 0.6961, 0.3407, 0.6429], ["O", 0.8318, 0.8212, 0.6905], ["Sc", 0.3236, 0.829, 0.938], ["O", 0.8516, 0.332, 0.8608], ["O", 0.5291, 0.9196, 0.8054], ["Sc", 0.0482, 0.1585, 0.9324], ["Sc", 0.3091, 0.9984, 0.6672], ["O", 0.3265, 0.0865, 0.7471], ["O", 0.0868, 0.4404, 0.7479], ["O", 0.159, 0.816, 0.9597], ["Sc", 0.5713, 0.3461, 0.7125], ["O", 0.3611, 0.0116, 0.912], ["O", 0.6999, 0.2037, 0.8032], ["O", 0.5036, 0.9921, 0.9603], ["O", 0.0203, 0.3439, 0.9124], ["Sc", 0.1896, 0.5097, 0.9368], ["Sc", 0.0727, 0.2776, 0.7677], ["Sc", 0.7664, 0.6481, 0.8292], ["O", 0.819, 0.5336, 0.7989], ["Sc", 0.3832, 0.3572, 0.932], ["O", 0.0235, 0.3185, 0.8079], ["Sc", 0.7016, 0.995, 0.9326], ["Sc", 0.6388, 0.8529, 0.8298], ["O", 0.3245, 0.1633, 0.6426], ["Ti", 0.6879, 0.6776, 0.9453], ["O", 0.3209, 0.6699, 0.6444], ["O", 0.9108, 0.5386, 0.7469], ["O", 0.3406, 0.8754, 0.6965], ["O", 0.8723, 0.1718, 0.7507], ["O", 0.6856, 0.8314, 0.9606]]}, "structure_after_r2scan": {"lattice_angstrom": [[9.567, 5.524, 0.0], [-9.567, 5.524, 0.0], [0.0, 0.0, 46.437]], "sites_fractional": [["Ga", 0.9981, 0.5011, 0.6019], ["Ga", 0.1608, 0.8322, 0.6042], ["Ga", 0.9957, 0.9979, 0.6051], ["Ga", 0.1653, 0.3339, 0.6048], ["Ga", 0.3325, 0.6689, 0.6041], ["Ga", 0.3319, 0.1655, 0.6026], ["Ga", 0.4989, 0.4988, 0.6026], ["Ga", 0.6641, 0.8327, 0.6036], ["Ga", 0.4969, 0.9987, 0.6046], ["Ga", 0.6682, 0.3337, 0.6051], ["Ga", 0.8353, 0.667, 0.6039], ["Ga", 0.83, 0.1655, 0.606], ["N", 0.1666, 0.6696, 0.5899], ["N", 0.3302, 0.9977, 0.5903], ["N", 0.1628, 0.1661, 0.5911], ["N", 0.3316, 0.5004, 0.5903], ["N", 0.4988, 0.834, 0.5903], ["N", 0.5007, 0.3323, 0.5901], ["N", 0.6669, 0.6666, 0.5905], ["N", 0.8311, 0.0001, 0.5907], ["N", 0.6643, 0.165, 0.5908], ["N", 0.8311, 0.5003, 0.5896], ["N", 0.9974, 0.8344, 0.5898], ["N", 0.9978, 0.3309, 0.591], ["Ga", 0.1671, 0.6678, 0.5482], ["Ga", 0.3331, 0.9993, 0.5484], ["Ga", 0.1655, 0.1665, 0.5487], ["Ga", 0.3328, 0.5001, 0.5484], ["Ga", 0.4999, 0.8337, 0.5484], ["Ga", 0.5009, 0.3332, 0.5483], ["Ga", 0.6673, 0.667, 0.5484], ["Ga", 0.8333, 0.0005, 0.5488], ["Ga", 0.6666, 0.1665, 0.5489], ["Ga", 0.8325, 0.5, 0.5481], ["Ga", 0.9997, 0.8336, 0.5482], ["Ga", 0.9994, 0.3321, 0.5487], ["N", 0.0, 0.5, 0.5345], ["N", 0.1667, 0.8333, 0.5345], ["N", 0.0, 0.0, 0.5345], ["N", 0.1667, 0.3333, 0.5345], ["N", 0.3333, 0.6667, 0.5345], ["N", 0.3333, 0.1667, 0.5345], ["N", 0.5, 0.5, 0.5345], ["N", 0.6667, 0.8333, 0.5345], ["N", 0.5, 0.0, 0.5345], ["N", 0.6667, 0.3333, 0.5345], ["N", 0.8333, 0.6667, 0.5345], ["N", 0.8333, 0.1667, 0.5345], ["Ga", 0.0, 0.5, 0.4923], ["Ga", 0.1667, 0.8333, 0.4923], ["Ga", 0.0, 0.0, 0.4923], ["Ga", 0.1667, 0.3333, 0.4923], ["Ga", 0.3333, 0.6667, 0.4923], ["Ga", 0.3333, 0.1667, 0.4923], ["Ga", 0.5, 0.5, 0.4923], ["Ga", 0.6667, 0.8333, 0.4923], ["Ga", 0.5, 0.0, 0.4923], ["Ga", 0.6667, 0.3333, 0.4923], ["Ga", 0.8333, 0.6667, 0.4923], ["Ga", 0.8333, 0.1667, 0.4923], ["N", 0.1667, 0.6667, 0.4786], ["N", 0.3333, 1.0, 0.4786], ["N", 0.1667, 0.1667, 0.4786], ["N", 0.3333, 0.5, 0.4786], ["N", 0.5, 0.8333, 0.4786], ["N", 0.5, 0.3333, 0.4786], ["N", 0.6667, 0.6667, 0.4786], ["N", 0.8333, 1.0, 0.4786], ["N", 0.6667, 0.1667, 0.4786], ["N", 0.8333, 0.5, 0.4786], ["N", 0.0, 0.8333, 0.4786], ["N", 1.0, 0.3333, 0.4786], ["Ga", 0.1667, 0.6667, 0.4364], ["Ga", 0.3333, 1.0, 0.4364], ["Ga", 0.1667, 0.1667, 0.4364], ["Ga", 0.3333, 0.5, 0.4364], ["Ga", 0.5, 0.8333, 0.4364], ["Ga", 0.5, 0.3333, 0.4364], ["Ga", 0.6667, 0.6667, 0.4364], ["Ga", 0.8333, 1.0, 0.4364], ["Ga", 0.6667, 0.1667, 0.4364], ["Ga", 0.8333, 0.5, 0.4364], ["Ga", 0.0, 0.8333, 0.4364], ["Ga", 1.0, 0.3333, 0.4364], ["N", 0.0, 0.5, 0.4226], ["N", 0.1667, 0.8333, 0.4226], ["N", 0.0, 0.0, 0.4226], ["N", 0.1667, 0.3333, 0.4226], ["N", 0.3333, 0.6667, 0.4226], ["N", 0.3333, 0.1667, 0.4226], ["N", 0.5, 0.5, 0.4226], ["N", 0.6667, 0.8333, 0.4226], ["N", 0.5, 0.0, 0.4226], ["N", 0.6667, 0.3333, 0.4226], ["N", 0.8333, 0.6667, 0.4226], ["N", 0.8333, 0.1667, 0.4226], ["Ga", 0.0, 0.5, 0.3805], ["Ga", 0.1667, 0.8333, 0.3805], ["Ga", 0.0, 0.0, 0.3805], ["Ga", 0.1667, 0.3333, 0.3805], ["Ga", 0.3333, 0.6667, 0.3805], ["Ga", 0.3333, 0.1667, 0.3805], ["Ga", 0.5, 0.5, 0.3805], ["Ga", 0.6667, 0.8333, 0.3805], ["Ga", 0.5, 0.0, 0.3805], ["Ga", 0.6667, 0.3333, 0.3805], ["Ga", 0.8333, 0.6667, 0.3805], ["Ga", 0.8333, 0.1667, 0.3805], ["N", 0.1667, 0.6667, 0.3667], ["N", 0.3333, 1.0, 0.3667], ["N", 0.1667, 0.1667, 0.3667], ["N", 0.3333, 0.5, 0.3667], ["N", 0.5, 0.8333, 0.3667], ["N", 0.5, 0.3333, 0.3667], ["N", 0.6667, 0.6667, 0.3667], ["N", 0.8333, 1.0, 0.3667], ["N", 0.6667, 0.1667, 0.3667], ["N", 0.8333, 0.5, 0.3667], ["N", 0.0, 0.8333, 0.3667], ["N", 1.0, 0.3333, 0.3667], ["H", 0.3333, 1.0, 0.3447], ["H", 0.1667, 0.1667, 0.3447], ["H", 0.3333, 0.5, 0.3447], ["H", 0.5, 0.8333, 0.3447], ["H", 0.6667, 0.6667, 0.3447], ["H", 0.6667, 0.1667, 0.3447], ["H", 0.8333, 0.5, 0.3447], ["H", 0.0, 0.8333, 0.3447], ["H", 1.0, 0.3333, 0.3447], ["Ga", 0.0021, 0.5004, 0.0], ["Ga", 0.1647, 0.8324, 0.9996], ["Ga", 0.0037, 0.0017, 0.9991], ["Ga", 0.1699, 0.3316, 0.9985], ["Ga", 0.3335, 0.6669, 0.0003], ["Ga", 0.3356, 0.1704, 0.0], ["Ga", 0.5026, 0.5005, 0.001], ["Ga", 0.669, 0.8353, 0.0018], ["Ga", 0.5011, 0.9988, 0.0003], ["Ga", 0.67, 0.3328, 0.0014], ["Ga", 0.836, 0.6663, 0.0014], ["Ga", 0.8355, 0.1641, 0.9993], ["N", 0.1668, 0.6667, 0.0142], ["N", 0.3335, 0.0006, 0.0131], ["N", 0.1697, 0.1686, 0.014], ["N", 0.3345, 0.4995, 0.0132], ["N", 0.5009, 0.8324, 0.014], ["N", 0.5047, 0.3361, 0.0145], ["N", 0.669, 0.6679, 0.0142], ["N", 0.836, 0.0005, 0.0139], ["N", 0.6694, 0.1639, 0.0141], ["N", 0.8362, 0.5003, 0.0143], ["N", 0.0006, 0.8344, 0.0138], ["N", 0.0025, 0.332, 0.0127], ["Ga", 0.1664, 0.6668, 0.0559], ["Ga", 0.3331, 0.0001, 0.0554], ["Ga", 0.1671, 0.1673, 0.0557], ["Ga", 0.3329, 0.4996, 0.0556], ["Ga", 0.4998, 0.8332, 0.056], ["Ga", 0.5005, 0.3336, 0.0561], ["Ga", 0.667, 0.6667, 0.0563], ["Ga", 0.8343, 0.0007, 0.0558], ["Ga", 0.6673, 0.1659, 0.0559], ["Ga", 0.834, 0.5001, 0.0562], ["Ga", 0.0005, 0.8341, 0.0558], ["Ga", 0.0005, 0.333, 0.0552], ["N", 0.0, 0.5, 0.0697], ["N", 0.1667, 0.8333, 0.0697], ["N", 0.0, 0.0, 0.0697], ["N", 0.1667, 0.3333, 0.0697], ["N", 0.3333, 0.6667, 0.0697], ["N", 0.3333, 0.1667, 0.0697], ["N", 0.5, 0.5, 0.0697], ["N", 0.6667, 0.8333, 0.0697], ["N", 0.5, 0.0, 0.0697], ["N", 0.6667, 0.3333, 0.0697], ["N", 0.8333, 0.6667, 0.0697], ["N", 0.8333, 0.1667, 0.0697], ["Ga", 0.0, 0.5, 0.1119], ["Ga", 0.1667, 0.8333, 0.1119], ["Ga", 0.0, 0.0, 0.1119], ["Ga", 0.1667, 0.3333, 0.1119], ["Ga", 0.3333, 0.6667, 0.1119], ["Ga", 0.3333, 0.1667, 0.1119], ["Ga", 0.5, 0.5, 0.1119], ["Ga", 0.6667, 0.8333, 0.1119], ["Ga", 0.5, 0.0, 0.1119], ["Ga", 0.6667, 0.3333, 0.1119], ["Ga", 0.8333, 0.6667, 0.1119], ["Ga", 0.8333, 0.1667, 0.1119], ["N", 0.1667, 0.6667, 0.1256], ["N", 0.3333, 1.0, 0.1256], ["N", 0.1667, 0.1667, 0.1256], ["N", 0.3333, 0.5, 0.1256], ["N", 0.5, 0.8333, 0.1256], ["N", 0.5, 0.3333, 0.1256], ["N", 0.6667, 0.6667, 0.1256], ["N", 0.8333, 1.0, 0.1256], ["N", 0.6667, 0.1667, 0.1256], ["N", 0.8333, 0.5, 0.1256], ["N", 0.0, 0.8333, 0.1256], ["N", 1.0, 0.3333, 0.1256], ["Ga", 0.1667, 0.6667, 0.1678], ["Ga", 0.3333, 1.0, 0.1678], ["Ga", 0.1667, 0.1667, 0.1678], ["Ga", 0.3333, 0.5, 0.1678], ["Ga", 0.5, 0.8333, 0.1678], ["Ga", 0.5, 0.3333, 0.1678], ["Ga", 0.6667, 0.6667, 0.1678], ["Ga", 0.8333, 1.0, 0.1678], ["Ga", 0.6667, 0.1667, 0.1678], ["Ga", 0.8333, 0.5, 0.1678], ["Ga", 0.0, 0.8333, 0.1678], ["Ga", 1.0, 0.3333, 0.1678], ["N", 0.0, 0.5, 0.1816], ["N", 0.1667, 0.8333, 0.1816], ["N", 0.0, 0.0, 0.1816], ["N", 0.1667, 0.3333, 0.1816], ["N", 0.3333, 0.6667, 0.1816], ["N", 0.3333, 0.1667, 0.1816], ["N", 0.5, 0.5, 0.1816], ["N", 0.6667, 0.8333, 0.1816], ["N", 0.5, 0.0, 0.1816], ["N", 0.6667, 0.3333, 0.1816], ["N", 0.8333, 0.6667, 0.1816], ["N", 0.8333, 0.1667, 0.1816], ["Ga", 0.0, 0.5, 0.2237], ["Ga", 0.1667, 0.8333, 0.2237], ["Ga", 0.0, 0.0, 0.2237], ["Ga", 0.1667, 0.3333, 0.2237], ["Ga", 0.3333, 0.6667, 0.2237], ["Ga", 0.3333, 0.1667, 0.2237], ["Ga", 0.5, 0.5, 0.2237], ["Ga", 0.6667, 0.8333, 0.2237], ["Ga", 0.5, 0.0, 0.2237], ["Ga", 0.6667, 0.3333, 0.2237], ["Ga", 0.8333, 0.6667, 0.2237], ["Ga", 0.8333, 0.1667, 0.2237], ["N", 0.1667, 0.6667, 0.2375], ["N", 0.3333, 1.0, 0.2375], ["N", 0.1667, 0.1667, 0.2375], ["N", 0.3333, 0.5, 0.2375], ["N", 0.5, 0.8333, 0.2375], ["N", 0.5, 0.3333, 0.2375], ["N", 0.6667, 0.6667, 0.2375], ["N", 0.8333, 1.0, 0.2375], ["N", 0.6667, 0.1667, 0.2375], ["N", 0.8333, 0.5, 0.2375], ["N", 0.0, 0.8333, 0.2375], ["N", 1.0, 0.3333, 0.2375], ["H", 0.3333, 1.0, 0.2595], ["H", 0.1667, 0.1667, 0.2595], ["H", 0.3333, 0.5, 0.2595], ["H", 0.5, 0.8333, 0.2595], ["H", 0.6667, 0.6667, 0.2595], ["H", 0.6667, 0.1667, 0.2595], ["H", 0.8333, 0.5, 0.2595], ["H", 0.0, 0.8333, 0.2595], ["H", 1.0, 0.3333, 0.2595], ["O", 0.3236, 0.9403, 0.8548], ["Ti", 0.9971, 0.8489, 0.6687], ["O", 0.3376, 0.5136, 0.9106], ["O", 0.6354, 0.0386, 0.8513], ["Sc", 0.7961, 0.9756, 0.6678], ["Sc", 0.4017, 0.0154, 0.7289], ["Ti", 0.9766, 0.4475, 0.8832], ["O", 0.8554, 0.4773, 0.908], ["Sc", 0.4793, 0.0828, 0.8231], ["O", 0.2, 0.8382, 0.7452], ["O", 0.186, 0.3534, 0.6457], ["Sc", 0.6385, 0.3516, 0.7801], ["O", 0.6559, 0.1487, 0.9137], ["Ti", 0.2881, 0.09, 0.8853], ["O", 0.8433, 0.6692, 0.6442], ["O", 0.1067, 0.9747, 0.8694], ["Sc", 0.4625, 0.8101, 0.6745], ["Sc", 0.104, 0.9634, 0.7356], ["Sc", 0.8127, 0.6511, 0.7244], ["Sc", 0.1261, 0.5333, 0.817], ["O", 0.3975, 0.3905, 0.7029], ["O", 0.669, 0.5021, 0.8584], ["O", 0.6798, 0.3116, 0.9626], ["O", 0.1084, 0.5539, 0.8581], ["O", 0.7522, 0.3216, 0.6993], ["O", 0.2209, 0.1855, 0.9075], ["O", 0.5861, 0.2011, 0.7487], ["O", 0.3178, 0.6704, 0.961], ["Sc", 0.3333, 0.8177, 0.7813], ["Sc", 0.1536, 0.8966, 0.829], ["O", 0.5464, 0.6892, 0.6931], ["O", 0.8026, 0.0177, 0.8062], ["O", 0.4618, 0.6144, 0.7504], ["O", 0.0165, 0.0256, 0.9608], ["O", 0.1412, 0.9854, 0.6924], ["O", 0.2853, 0.6078, 0.6998], ["O", 0.3064, 0.9761, 0.7988], ["Sc", 0.8156, 0.1946, 0.8285], ["O", 0.0062, 0.5108, 0.6409], ["O", 0.4932, 0.8506, 0.9109], ["O", 0.4811, 0.9183, 0.7497], ["O", 0.0196, 0.4895, 0.6947], ["Ti", 0.2783, 0.1719, 0.7853], ["O", 0.9461, 0.7932, 0.8138], ["Sc", 0.3428, 0.3304, 0.6621], ["O", 0.5195, 0.3291, 0.9144], ["Sc", 0.506, 0.1726, 0.9405], ["Sc", 0.658, 0.0751, 0.7679], ["Sc", 0.4966, 0.9994, 0.8816], ["O", 0.154, 0.6595, 0.9155], ["O", 0.6494, 0.4775, 0.7471], ["O", 0.4752, 0.1815, 0.8661], ["O", 0.9661, 0.9743, 0.6447], ["O", 0.6521, 0.8185, 0.6437], ["Sc", 0.8555, 0.4932, 0.6694], ["O", 0.6351, 0.689, 0.9088], ["O", 0.7963, 0.8342, 0.8556], ["O", 0.0481, 0.084, 0.7603], ["Ti", 0.474, 0.6817, 0.8954], ["Sc", 0.8327, 0.3223, 0.9381], ["O", 0.6988, 0.5253, 0.6915], ["O", 0.8644, 0.0091, 0.9082], ["O", 0.3148, 0.6325, 0.8], ["O", 0.5008, 0.4913, 0.6425], ["Sc", 0.9873, 0.6692, 0.9335], ["O", 0.1347, 0.0616, 0.8115], ["O", 0.8239, 0.6591, 0.961], ["Sc", 0.4255, 0.5464, 0.7889], ["Ti", 0.4094, 0.5587, 0.7149], ["Sc", 0.1492, 0.6877, 0.7143], ["Sc", 0.6571, 0.3598, 0.8816], ["O", 0.1815, 0.3387, 0.9577], ["O", 0.5212, 0.5257, 0.9605], ["O", 0.8106, 0.1421, 0.6455], ["O", 0.2716, 0.3356, 0.7837], ["O", 0.839, 0.1547, 0.958], ["O", 0.9845, 0.704, 0.6961], ["Ti", 0.9162, 0.899, 0.8854], ["Sc", 0.9384, 0.9547, 0.7926], ["O", 0.609, 0.6807, 0.8093], ["O", 0.4796, 0.9934, 0.6447], ["O", 0.9213, 0.8011, 0.7581], ["O", 0.9211, 0.7709, 0.9072], ["O", 0.1414, 0.8527, 0.6435], ["Ti", 0.9484, 0.668, 0.7819], ["Sc", 0.9145, 0.3815, 0.7305], ["O", 0.6432, 0.9872, 0.6885], ["O", 0.1099, 0.6967, 0.8009], ["O", 0.4811, 0.7226, 0.8593], ["O", 0.4566, 0.2538, 0.8016], ["Sc", 0.6632, 0.6496, 0.6645], ["O", 0.4686, 0.1478, 0.6929], ["Sc", 0.6531, 0.1597, 0.6691], ["O", 0.9933, 0.4906, 0.96], ["Sc", 0.1581, 0.5081, 0.663], ["O", 0.367, 0.2089, 0.9615], ["O", 0.6968, 0.3354, 0.644], ["O", 0.8352, 0.8242, 0.6906], ["Sc", 0.3128, 0.8265, 0.9383], ["O", 0.8292, 0.3277, 0.8616], ["O", 0.5151, 0.9275, 0.8034], ["Sc", 0.0341, 0.156, 0.9333], ["Sc", 0.315, 0.0025, 0.6655], ["O", 0.2967, 0.1135, 0.7485], ["O", 0.1011, 0.4397, 0.7485], ["O", 0.1491, 0.813, 0.9602], ["Sc", 0.5801, 0.3389, 0.7139], ["O", 0.3475, 0.0086, 0.9124], ["O", 0.6815, 0.211, 0.8028], ["O", 0.4971, 0.9908, 0.9603], ["O", 0.0096, 0.345, 0.9113], ["Sc", 0.1785, 0.5082, 0.9361], ["Sc", 0.0528, 0.275, 0.7704], ["Sc", 0.7468, 0.6515, 0.8315], ["O", 0.7964, 0.5333, 0.8002], ["Sc", 0.3715, 0.3553, 0.9323], ["O", 0.0047, 0.3287, 0.8098], ["Sc", 0.6877, 0.9927, 0.9328], ["Sc", 0.6193, 0.8593, 0.8286], ["O", 0.3297, 0.1682, 0.6423], ["Ti", 0.6773, 0.677, 0.9456], ["O", 0.3253, 0.6726, 0.6436], ["O", 0.9305, 0.5681, 0.7471], ["O", 0.3215, 0.8603, 0.6942], ["O", 0.853, 0.1997, 0.7526], ["O", 0.6755, 0.8309, 0.9609]]}, "definitions": "The barrier for holes is the channel's valence edge less the insulator's, and that for electrons is the insulator's conduction edge less the channel's. By our own rule, the glass's valence edge passes over one filled level for every 20 anions, which in oxides usually puts it 0.2 to 0.7 eV under the highest, and with nitrogen can put it further. Its conduction edge passes over up to as many empty levels that are spread over fewer than ten atoms.", "run_times": ["r²SCAN and HSE06 on the channel's crystal (4 atoms): 11 s on 16 vCPUs (Intel Xeon).", "melt, quench and vibrations of the glass with PET-MAD, 6 runs (104 atoms): 1,713 to 5,032 s each on 4 vCPUs (AMD EPYC).", "r²SCAN relaxation of the glass in the DFT code, 6 runs (104 atoms): 136 to 363 s each on 16 vCPUs (AMD EPYC).", "levels of the glass in the DFT code, once with HSE06 and twice with dielectric-dependent PBE0, 6 runs (104 atoms): 237 to 515 s each on 16 vCPUs (AMD EPYC, Intel Xeon).", "melt and quench of the insulator on the channel with PET-MAD, 10 runs (294 atoms): 732 to 5,197 s each on 16 vCPUs (AMD EPYC, Intel Xeon).", "r²SCAN relaxation of the stack in the DFT code, 10 runs (384 atoms): 395 to 773 s each on 16 vCPUs (AMD EPYC, Intel Xeon)."]}